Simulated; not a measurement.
{"formula": "C12H16N2O12", "space_group": "P-1", "property": "band gap", "method": {"name": "HSE06, without phonons or spin–orbit coupling, but for the values that name the coupling", "program": "dft", "known_error": "In our tests on crystals of molecules or rare-gas atoms, HSE06's gap was 2 to 4.6 eV narrower than our G₀W₀'s and 3.8 narrower than one measured band gap, though 0.3 above one edge of absorption."}, "notes": ["HSE06's band edges were sought on its k-mesh, at points where the ground state's bands lie at or near their edges, and where its own levels pointed to a narrower gap. So a place that symmetry doesn't fix is usually taken from those bands, and is only rough.", "Coordinates of k are in the reciprocal axes of the conventional cell."], "values": {"band_gap_eV": 4.45, "gap_type": "indirect", "valence_top_at": "near k = (0.17, 0.03, −0.42)", "conduction_bottom_at": "zone-boundary point k = (0.5, 0, 0.5)", "least_direct_gap_eV": 4.51, "least_direct_gap_at": "zone-boundary point k = (0.5, 0, 0.5)", "band_gap_with_spin_orbit_eV": 4.45}, "structure": {"cell": {"a": 4.828, "b": 5.324, "c": 14.305, "alpha": 82.53, "beta": 81.22, "gamma": 87.04}, "sites": [["C", "2i", 0.0686, 0.1248, 0.2145], ["C", "2i", 0.0579, 0.2974, 0.3652], ["C", "2i", 0.2369, 0.3993, 0.4288], ["C", "2i", 0.2581, 0.2113, 0.2785], ["C", "2i", 0.3807, 0.7801, 0.0373], ["C", "2i", 0.4149, 0.121, 0.921], ["H", "2i", 0.0483, 0.8696, 0.5958], ["H", "2i", 0.0653, 0.3599, 0.6884], ["H", "2i", 0.0857, 0.8023, 0.9036], ["H", "2i", 0.2833, 0.6039, 0.0686], ["H", "2i", 0.3819, 0.0448, 0.3042], ["H", "2i", 0.3452, 0.2155, 0.8567], ["H", "2i", 0.4187, 0.5767, 0.7339], ["H", "2i", 0.5103, 0.2849, 0.5119], ["O", "2i", 0.0624, 0.2663, 0.1332], ["O", "2i", 0.075, 0.0614, 0.7587], ["O", "2i", 0.1474, 0.5241, 0.6627], ["O", "2i", 0.2559, 0.6272, 0.4316], ["O", "2i", 0.3731, 0.2184, 0.4749], ["O", "2i", 0.4277, 0.4077, 0.23], ["N", "2i", 0.2977, 0.9022, 0.9583]], "relaxed_in": "r²SCAN+rVV10", "starting_structure": "a measured one from the Crystallography Open Database"}, "ground_state": {"method": "r²SCAN+rVV10", "program": "dft", "energy_above_hull_meV_per_atom": 190, "band_gap_eV": 3.14, "magnetic_order": "none"}, "notes_on_the_results": {"notes": ["Spin–orbit coupling doesn't change the gap in r²SCAN on this structure, and so is taken not to change HSE06's.", "The remaining notes are on the crystal's structure and ground state.", "Its volume ends 7% smaller than in the measured structure from which it began. The calculation leaves out thermal and zero-point expansion."]}, "run_times": {"this_property": ["HSE06 single point with band energies (42 atoms, 16 k-points, bands at 6 k-points): 27 s on 16 vCPUs (AMD EPYC).", "r²SCAN single point, 2 runs (42 atoms): 9 s (32 k-points) and 16 s (120 k-points) on 16 vCPUs (AMD EPYC).", "r²SCAN single point with band energies, 2 runs (42 atoms, 32 k-points): 12 s (bands at 75 k-points) and 16 s (bands at 107 k-points) on 16 vCPUs (AMD EPYC).", "r²SCAN+SOC single point with band energies (42 atoms, 32 k-points, with a search for the band edges over many further k-points): 22 s on 16 vCPUs (AMD EPYC).", "Together these used 27 vCPU-minutes.", "Of these, the runs added for a study of the band edges with spin–orbit coupling (methods run: r²SCAN, r²SCAN+SOC) used 20 vCPU-minutes.", "A calculation may also rest on runs that weren't added for it."]}}